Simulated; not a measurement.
{"formula": "LiSn(CO3)(PO4)", "space_group": "P2_1/m", "property": "orbital make-up of the electronic states", "method": {"name": "r²SCAN, with Löwdin's projections of the states", "program": "our DFT code", "known_error": "In our tests on 61 crystals, our DFT code and VASP agreed within 0.05 eV on a centre and 1 point on a share nine times in ten, but another choice of orbitals often changes a share by 10 to 60% of itself, and typically moves a centre by 0.1 eV, or by 0.3 for an early metal's d and 0.7 for a metal's p."}, "notes": ["Our DFT code projects the states on free atoms' orbitals, made orthogonal by Löwdin's method, and our own script averages over energy, so counts and shares are approximate.", "A shell's centre is the mean energy of the middle 80% of its filled states, over all its element's atoms, and its marks are the means around their 10% and 90% points. Its count includes its share of the bonds, so a formally empty shell has one too.", "What a shell has below the lowest energy that is counted, as in the 2s bands of N, O and F, is left out, so its count can be short.", "Energies are from the valence-band top, and states are counted down to −12 eV, or −17 for Sn 5s. A shell may have gaps between its marks, so its centre is a mean and needn't be a level. Weight in a distant band can pull a mark far out, and the centre too.", "The shares of the highest filled and the lowest empty state are means over any states that are degenerate with them. Those within 0.3 eV can differ, since a flatter band nearby can outweigh that state.", "The rest of the states lies in shells that aren't named, such as most elements' outer s, or in no orbital, as between the atoms. At the lowest empty state it is so large that the named shells are a poor description. Most metals' empty p shells aren't projected on, so their neighbours' counts and shares take in part of that weight.", "These states are calculated without spin–orbit coupling, which would split Sn 5p.", "The remaining notes are on the crystal's structure and ground state.", "The gap in r²SCAN is typically 20 to 30% too narrow, by our tests."], "caution": "The crystal's structure or ground state is in some doubt; see the notes after the results.", "structure": {"cell": {"a": 5.012, "b": 6.457, "c": 8.599, "beta": 95.2}, "sites": [["Li", "2e", 0.1554, 0.25, 0.1025], ["Sn", "2e", 0.7805, 0.25, 0.6769], ["C", "2e", 0.6169, 0.25, 0.9466], ["P", "2e", 0.2577, 0.25, 0.4162], ["O", "2e", 0.1078, 0.25, 0.5614], ["O", "2e", 0.4641, 0.25, 0.8149], ["O", "2e", 0.5585, 0.25, 0.4685], ["O", "2e", 0.5327, 0.25, 0.0763], ["O", "2e", 0.8785, 0.25, 0.9238], ["O", "4f", 0.1848, 0.0654, 0.3067]], "relaxed_in": "r²SCAN", "starting_structure": "a calculated one from the Materials Project"}, "values": {"filled_shells": {"Sn 5s": {"electrons_per_atom": 0.6, "centre_eV": -7.93, "lower_mark_eV": -9.9, "upper_mark_eV": -3.7}, "Sn 5p": {"electrons_per_atom": 0.9, "centre_eV": -5.6, "lower_mark_eV": -8.2, "upper_mark_eV": -2.2}, "C 2p": {"electrons_per_atom": 1.4, "centre_eV": -5.22, "lower_mark_eV": -6.2, "upper_mark_eV": -4.2}, "P 3p": {"electrons_per_atom": 1.0, "centre_eV": -5.51, "lower_mark_eV": -7.5, "upper_mark_eV": -3.0}, "O 2p": {"electrons_per_atom": 4.9, "centre_eV": -2.99, "lower_mark_eV": -6.9, "upper_mark_eV": -0.6}}, "shares_within_0.3_eV_of_the_valence_band_top_percent": {"O 2p": 97, "Sn 5p": 1, "the rest": 2}, "shares_within_0.3_eV_of_the_conduction_band_bottom_percent": {"Sn 5s": 45, "O 2p": 19, "Sn 5p": 1, "P 3p": 1, "the rest": 34}, "shares_of_the_highest_filled_state_percent": {"O 2p": 97, "the rest": 2}, "shares_of_the_lowest_empty_state_percent": {"Sn 5s": 43, "O 2p": 17, "Sn 5p": 1, "the rest": 40}}, "ground_state": {"method": "r²SCAN", "program": "our DFT code", "energy_above_hull_meV_per_atom": 48, "magnetic_order": "none"}, "notes_on_the_results": {"notes": ["The remaining notes are on the crystal's structure and ground state.", "The crystal's relaxation moved far from the starting structure.", "Learned potentials relaxed some other structures of this formula and put them higher, and DFT didn't calculate them, so one may still be lower."]}, "run_times": {"this_property": ["Our DFT code, r²SCAN single point with density of states (22 atoms, 60 k-points, 693-point k-mesh for the density of states): 17 s on 16 vCPUs (AMD EPYC)."]}}